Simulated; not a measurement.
{"formula": "Ag2GaBO4", "space_group": "I-4", "property": "point defect", "of": {"defect": "Co on Ga's site"}, "method": {"name": "DD-RSH-CAM supercell at one k-point, with the atoms held where r²SCAN left them after a search in PBEsol, and corrected for its size", "program": "VASP 6.6.1, with our DFT code for the band gap and the permittivities, and pydefect 0.10.1 for the correction", "known_error": "Only four levels of V to Ni in semiconductors were checked, which were 0.5 eV from measured ones on average and up to 1.2."}, "notes": ["Charges from +2 to −2 were calculated, in a supercell of 64 atoms whose images lie 9.8 Å apart. There, at one mean-value k-point, away from Γ, VASP relaxed 26 defect structures with PBEsol, and then, with r²SCAN, the best at each charge that the defect held. A relaxation stops, often at its first step in the second functional, once it is predicted to gain under 4 meV more in the first or 8 meV in the second, and that gain is counted. One that runs out of steps may have up to 50 meV left. The size correction (after Kumagai and Oba) uses a static permittivity of 10.7 to 11.7 by axis.", "VASP then ran DD-RSH-CAM on six of the defect's structures and on the perfect cell, with the atoms held. Those are the states that were stable in r²SCAN or might become so, with any other spin that lay lowest in PBEsol but that neither of the two could hold, and the hybrid hasn't tested any other charge. The valence-band top is the perfect cell's highest level, moved by r²SCAN's step from its k-point to the true top, and the gap of 3.2 eV is DD-RSH-CAM's by our DFT code. DD-RSH-CAM's share of exact exchange falls from 100% at short range to 22% at long range, which is the inverse of the crystal's electronic permittivity, and is half way between at 0.3 Å.", "An electron that might trap itself beside it wasn't sought. Only the nearest neighbours are listed, so longer bonds may be left out.", "In our tests on nine oxides of Zn, Cd or main-group metals, DD-RSH-CAM's gap was always wider than the measured one, by 0.7 eV on average. So this gap may be too wide, and levels may lie nearer one edge or both than is given.", "The remaining notes are on the crystal's structure and ground state.", "r²SCAN puts Cu's and Ag's filled d levels too high, so such a compound's gap is typically 0.8 to 1.5 eV too narrow, and can close."], "caution": "Some of these results are doubtful; see the notes after them.", "structure": {"cell": {"a": 4.894, "c": 7.507}, "sites": [["Ag", "2a", 0, 0, 0], ["Ag", "2c", 0, 0.5, 0.25], ["Ga", "2b", 0, 0, 0.5], ["B", "2d", 0, 0.5, 0.75], ["O", "8g", 0.1277, 0.2842, 0.6385]], "relaxed_in": "r²SCAN", "starting_structure": "a calculated one from the Alexandria database"}, "values": {"host_band_gap_eV": 3.21, "stable_charges": null, "transition_levels": [{"charges": "+1/0", "above_valence_band_eV": null, "below_conduction_band_eV": null}, {"charges": "0/-1", "above_valence_band_eV": 2.4, "below_conduction_band_eV": 0.81}]}, "ground_state": {"method": "r²SCAN", "program": "our DFT code", "energy_above_hull_meV_per_atom": 77, "magnetic_order": "none"}, "notes_on_the_results": {"notes": ["As the Fermi level rises through the gap, the defect's charge seems to go from +1 to 0, then −1. (+1/0) isn't settled, and came out 0.30 eV above the valence-band top and 2.91 eV below the conduction-band bottom. (0/−1) lies 2.40 eV above the valence-band top and 0.81 eV below the conduction-band bottom.", "Counting from the valence-band top, the study from r²SCAN's energies, in HSE06's gap of 2.1 eV, has (+1/0) at 0.94 eV. That puts (+1/0) 1.13 eV below HSE06's conduction-band bottom. Not all of that study's levels are settled. That study's figures are by VASP.", "At a charge of 0, with four unpaired electrons and 83% of the atoms' spin on one Co, it has 4 O at 1.87 Å, where Ga had 4 O at 1.85 Å. At a charge of −1, with three unpaired electrons and 94% of the atoms' spin on one Co, it has 4 O at 1.93 Å, where Ga had 4 O at 1.85 Å. At a charge of +1, with five unpaired electrons and 66% of the atoms' spin on one Co, it has 4 O at 1.84 Å, where Ga had 4 O at 1.85 Å.", "In DD-RSH-CAM some of the charge is in a band at a charge of −2, so that state is left out.", "At a charge of +1, DD-RSH-CAM leaves a force of 1.0 eV/Å, net of any in the perfect cell, on an atom, so that state might gain up to some tenths of an eV by relaxing.", "Where Co has a partly filled d or f shell, its levels are less sure, since its structures and spins come from semilocal functionals, and a hybrid too can misplace such a shell. At a charge of +2 a state with four unpaired electrons lay lowest in PBEsol, but had some of its charge in a band. So the one that was kept, with no unpaired electrons, may be an excited state, and that charge more stable than it seems.", "These further numbers aren't settled. Another state at a charge of +2 isn't counted, since a carrier is held only weakly or loosely, and a distortion that wasn't calculated might trap it. If it is counted, then by DD-RSH-CAM's own states, at +2, +1, 0, −1 and −2, (+2/0) lies 0.41 eV above the valence-band top. The energy of so spread a hole depends on the cell. At its one k-point, the perfect crystal's highest filled level lies 0.01 eV below the valence-band top, and the hole gains up to 0.44 eV by exchange with itself. With the Fermi level at (+1/0), the uncounted state at a charge of +2 lies 0.22 eV below the two that cross there. That leaves the list of stable charges and the level (+1/0) unsettled."]}, "run_times": {"this_property": ["Our DFT code, r²SCAN DFPT permittivity and Born charges with their ground state (8 atoms, 245 k-points, further k-points of its own for the field's response): 79 s on 4 vCPUs (Intel Xeon Platinum 8488C).", "Our DFT code, RPA@r²SCAN dielectric matrix at one q-point with its ground state (8 atoms, 9 k-points, 807 empty bands, 150 eV screening cutoff): 12 s on 4 vCPUs (AMD EPYC).", "Our DFT code, DD-RSH-CAM single point (8 atoms, 6×6×6 k-mesh): 44 s on 16 vCPUs (Intel Xeon 6975P-C).", "Our DFT code, DD-RSH-CAM's screened stand-in single point with band energies (8 atoms, 6×6×6 k-mesh, bands at 2 k-points): 51 s on 16 vCPUs (Intel Xeon).", "Our DFT code, r²SCAN single point (8 atoms, 5×5×5 k-mesh): 5 s on 4 vCPUs (Intel Xeon 6975P-C).", "Our DFT code, HSE06 single point with band energies (8 atoms, 6×6×6 k-mesh, bands at 2 k-points): 30 s on 16 vCPUs (AMD EPYC).", "Our DFT code, r²SCAN single point with band energies (8 atoms, 6×6×6 k-mesh, bands at 4 k-points): 11 s on 4 vCPUs (Intel Xeon Platinum 8175M).", "Our DFT code, r²SCAN DFPT Γ-point phonons, permittivity and Born charges with their ground state (8 atoms, 245 k-points, further k-points of its own for the field's response): 1.9 min on 4 vCPUs (Intel Xeon 6975P-C).", "pydefect, finite-size charge corrections, 32 runs: 1 to 3 s each on 4 vCPUs (AMD EPYC), summing to 65 s.", "Its runs, timed or not, include those on the perfect crystal, and the semilocal search for the defect's structures."]}}